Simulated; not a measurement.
{"formula": "Rb2Nb3Cl9", "space_group": "C2/m", "property": "spin–orbit splittings at the band edges", "method": {"name": "r²SCAN with spin–orbit coupling", "program": "dft", "known_error": "In our tests on 11 semiconductors with no atom heavier than tellurium, r²SCAN's split-off energies were typically 5% under the measured ones (in Carrier and Wei, arXiv:cond-mat/0403409), while its gaps are usually too narrow, and its spin splittings have had only one test against measurement (Sakano et al., arXiv:1205.3005)."}, "notes": ["The bands, and so the gap, were made self-consistent with spin–orbit coupling, with no atom moved.", "The crystal has an inversion, which with time reversal keeps every level twofold, so no band's spins are split.", "Coordinates of k are in the reciprocal axes of the conventional cell.", "The remaining notes are on the crystal's structure and ground state.", "The gap of a halide in r²SCAN+rVV10 is typically 25 to 35% too narrow, by our tests."], "structure": {"cell": {"a": 10.658, "b": 16.055, "c": 9.654, "beta": 117.75}, "sites": [["Rb", "8j", 0.0988, 0.1551, 0.322], ["Nb", "4i", 0.3973, 0, 0.1376], ["Nb", "8j", 0.1367, 0.4091, 0.1413], ["Cl", "4g", 0, 0.2849, 0], ["Cl", "4i", 0.1738, 0, 0.6653], ["Cl", "4i", 0.2683, 0, 0.3039], ["Cl", "8j", 0.0399, 0.3918, 0.3262], ["Cl", "8j", 0.1914, 0.2056, 0.681], ["Cl", "8j", 0.218, 0.1083, 0.9953]], "relaxed_in": "r²SCAN+rVV10", "starting_structure": "a calculated one from the Materials Project"}, "values": {"r²SCAN_gap_without_the_coupling_eV": 1.19, "r²SCAN_gap_with_the_coupling_eV": 1.18, "valence_top_at": "zone-boundary point k = (0, 0, 0.5)", "conduction_bottom_at": "Γ", "valence_spin_splitting_meV": 0, "valence_spin_splitting_coefficient_α_eV_Å": 0, "conduction_spin_splitting_meV": 0, "conduction_spin_splitting_coefficient_α_eV_Å": 0}, "ground_state": {"method": "r²SCAN+rVV10", "program": "dft", "energy_above_hull_meV_per_atom": 0, "magnetic_order": "none"}, "notes_on_the_results": {"notes": ["Without the coupling, neither edge is a threefold level that lies clear of the other bands, so no split-off energy is given."]}, "run_times": {"this_property": ["r²SCAN single point, 2 runs (28 atoms): 19 s (16 k-points) and 29 s (60 k-points) on 4 vCPUs.", "r²SCAN single point with band energies (28 atoms, 16 k-points, bands at 57 k-points): 32 s on 4 vCPUs (AMD EPYC 9R45).", "r²SCAN single point with band energies (28 atoms, 16 k-points, bands at 27 k-points): 14 s on 16 vCPUs (Intel Xeon).", "r²SCAN+SOC single point with band energies (28 atoms, 16 k-points, with a search for the band edges over many further k-points): 44 s on 16 vCPUs (AMD EPYC).", "Together these used 21 vCPU-minutes."]}}